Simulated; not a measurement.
{"formula": "ScSbSe3", "space_group": "R3m", "property": "one free layer's structure and bands, and the energy to peel it off the crystal", "method": {"name": "r²SCAN+rVV10", "program": "dft", "known_error": "In our tests its exfoliation energies lay within the wide scatter of measurements for three crystals and 35% under the one measurement for a fourth, the gaps of 11 monolayers were on average a fifth narrower than tunnelling spectra give on a substrate (which itself narrows them), and the ionisation energies of three dichalcogenides were within 0.15 eV of the usual values on a substrate, so that with the narrow gaps their affinities came out 0.4 to 0.6 eV too large, while wide-gap BN's ionisation energy was 1.5 eV too small."}, "notes": ["A layer's two faces differ, and the crystal's layers all point one way, so the free layer's energy includes that of the field across it, which the crystal lacks.", "Here k is in the reciprocal vectors of the layer's cell.", "The layer is polar, so its ionisation energies and affinities are for its lower face and then its upper one, by the heights in its structure.", "The layer's values leave out spin–orbit coupling, which can narrow a gap by several tenths of an eV, and move its edges, where they have Sb states.", "The shortest contact between the crystal's layers is Se–Se.", "The layer was relaxed with about 14 Å of vacuum between its images, keeping its symmetry, and wasn't tested for distortions or unstable vibrations. Its cell is converged to about 0.3% by its stress, with any steps made between relaxations in fixed cells.", "The space group and the ground state are the bulk crystal's, as are the sizes of the errors in the later notes, though their warnings about the method hold for the layer too.", "The remaining notes are on the crystal's structure and ground state.", "Without spin–orbit coupling, a narrow gap in r²SCAN+rVV10 of a compound of Sb, Te, Hg or Tl can be too wide as well as too narrow.", "With spin–orbit coupling a gap in r²SCAN+rVV10 is usually too narrow, so it needn't be nearer the real one than the gap without."], "caution": "Some of these results are doubtful; see the notes after them.", "structure": {"free_layer": {"layer_group_in_its_standard_setting": "p3m1", "cell": {"a": 3.946, "b": 3.946, "gamma": 120.0}, "columns": ["element", "x", "y", "height_Å"], "atoms": [["Sc", 0.0, 0.0, 1.983], ["Sb", 0.3333, 0.6667, -1.712], ["Se", 0.0, 0.0, -3.263], ["Se", 0.6667, 0.3333, 0.251], ["Se", 0.3333, 0.6667, 3.263]], "relaxed_in": "r²SCAN+rVV10"}, "bulk_crystal": {"cell": {"a": 3.935, "c": 28.501}, "sites": [["Sc", "3a", 0, 0, 0], ["Sb", "3a", 0, 0, 0.2031], ["Se", "3a", 0, 0, 0.38], ["Se", "3a", 0, 0, 0.6077], ["Se", "3a", 0, 0, 0.8157]], "relaxed_in": "r²SCAN+rVV10", "starting_structure": "a calculated one, made by putting other elements into a structure from the Materials Project or the Crystallography Open Database and relaxing it with the learned potential PET-OMat"}}, "values": {"exfoliation_energy_meV_per_Å2": 23.2, "exfoliation_energy_meV_per_atom": 62, "layer_band_gap_eV": 1.4, "layer_gap_is_direct": false, "layer_least_direct_gap_eV": 1.57, "layer_valence_top_at": "a point near k = (0.07, 0.06)", "layer_conduction_bottom_at": "Γ", "layer_ionisation_energy_eV": [5.2, 6.54], "layer_electron_affinity_eV": [3.81, 5.14], "layer_step_in_vacuum_level_eV": 1.34, "layer_magnetic_order": "none", "layer_thickness_between_outermost_nuclei_Å": 6.53, "layer_strain_when_freed_percent": 0.3, "layer_spacing_in_the_crystal_Å": 9.5, "shortest_contact_between_layers_Å": 3.7}, "ground_state": {"method": "r²SCAN+rVV10", "program": "dft", "energy_above_hull_meV_per_atom": 41, "magnetic_order": "none"}, "notes_on_the_results": {"notes": ["Where the edges lie is less sure than the gap, since other valleys may come close.", "The layer's gap in HSE06 isn't given, since that is set up only for a layer with a gap of its own whose two faces' vacuum levels differ by under 0.5 eV.", "In the DFT code's r²SCAN+rVV10, with no dipole correction, the layer's gap is 1.20 eV with spin–orbit coupling and 1.40 eV without. Without the dipole correction, the field of the layer's images can move both these results, so neither can be set against the 1.40 eV that it has with that correction.", "The gap with spin–orbit coupling isn't given as a value, since its run lacks a dipole correction.", "The remaining notes are on the crystal's structure and ground state.", "Another structure of this formula, one from Alexandria in space group P2_1/m, lies 14 meV per atom below the crystal."]}, "run_times": {"this_property": ["r²SCAN+rVV10 single point, 8 runs (5 atoms): from 5 s to 9 s (both of those: 108 k-points) on 4 vCPUs (AMD EPYC), summing to 56 s.", "r²SCAN+rVV10 relaxation in a fixed cell, 3 runs (5 atoms, 36 k-points, cell with vacuum, 6 steps): 9 to 13 s each on 4 vCPUs (AMD EPYC), summing to 31 s.", "r²SCAN+rVV10 single point with band energies, 8 runs (5 atoms, 36 k-points, cell with vacuum): from 11 s (bands at 42 k-points) to 19 s (bands at 57 k-points) on 4 vCPUs (AMD EPYC), summing to 2.1 min.", "r²SCAN+rVV10+SOC single point with band energies (5 atoms, 25 k-points, bands at 13 k-points, cell with vacuum): 19 s on 4 vCPUs (AMD EPYC).", "r²SCAN+rVV10+SOC single point with band energies (5 atoms, 25 k-points, with a search for the band edges over many further k-points, cell with vacuum): 8 s on 16 vCPUs (AMD EPYC).", "Together these used 18 vCPU-minutes."]}}